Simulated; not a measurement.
{"formula": "CaBi", "space_group": "P6_3/mmc", "property": "phonon-limited electrical resistivity", "method": {"name": "Harmonic phonons and their coupling to the electrons by linear response in PBEsol, with spin–orbit coupling, and then the Boltzmann equation, whose result our own script scales to the converged plasma energy", "program": "dft", "known_error": "In our tests on 16 heavy metals it gave 0.6 to 1.3 times the measured resistivities, and typically 0.85 times."}, "notes": ["The mesh of phonons stands for a supercell 13 Å wide. The electrons' smearing of 0.4 eV, with which the phonons were calculated, can hide a weak charge-density wave. For the sums over the Fermi surface, the phonons and their coupling were interpolated onto a much denser mesh.", "The resistivity that is given without an axis is the inverse of the conductivity's mean over directions, the mean free path is a mean too, and the plasma energy a root mean square.", "In our tests on 19 superconductors, which were without spin–orbit coupling, λ in PBEsol missed the value inferred from experiment by a factor of 1.4 on average.", "It's in PBEsol since we don't run r²SCAN's linear response with spin–orbit coupling."], "caution": "Some of these results are doubtful; see the notes after them.", "values": {"resistivity_300K_microohm_cm": 18, "resistivity_by_axis_300K_microohm_cm": {"a": 120, "c": 6.7}, "resistivity_rise_300K_percent_per_K": 0.35, "resistivity_77K_microohm_cm": 3.6, "resistivity_of_8nm_wire_along_best_of_three_axes_300K_microohm_cm": 8.4, "current_weighted_mean_free_path_300K_nm": 13, "drude_lifetime_300K_fs": 15, "electronic_thermal_conductivity_by_wiedemann_franz_300K_W_per_m_K": 41, "plasma_energy_eV": 4.3, "plasma_energy_by_axis_eV": {"a": 1.5, "c": 7.1}, "root_mean_square_fermi_speed_1e6_m_per_s": 0.96, "states_of_both_spins_at_fermi_level_per_eV_per_atom": 0.25, "electron_phonon_coupling_lambda": 0.24, "transport_electron_phonon_coupling": 0.3, "phonon_energy_below_which_half_of_the_transport_coupling_lies_meV": 9.7, "phonon_energy_below_which_half_of_the_resistivity_at_77K_lies_meV": 9.1}, "structure": {"cell": {"a": 4.895, "c": 6.596}, "sites": [["Ca", "2c", "1/3", "2/3", 0.25], ["Bi", "2a", 0, 0, 0]], "relaxed_in": "r²SCAN+rVV10", "starting_structure": "a calculated one, made by putting other elements into a structure from the Materials Project or the Crystallography Open Database and relaxing it with the learned potential PET-OMat"}, "ground_state": {"method": "r²SCAN+rVV10", "program": "dft", "energy_above_hull_meV_per_atom": 1, "magnetic_order": "none"}, "notes_on_the_results": {"notes": ["A separate calculation in r²SCAN, without spin–orbit coupling, gave 38 μΩ cm at 300 K, so either value may be well off.", "The values aren't for the structure given, but for the one to which it relaxes again in PBEsol without dispersion forces or spin–orbit coupling, where its volume is 1.5% smaller.", "In μΩ cm, the resistivity is 1207 times the transport coupling, λ_tr, over the square of the plasma energy in eV, times 0.98 for how fully 300 K excites the phonons, and times 0.94 for the rest: the current favours the states that scatter least, and the bands change within kT of the Fermi level. The rise with temperature and the value at 77 K are by Ziman's formula, which at 77 K lay 10 to 80% above the full Boltzmann equation in our tests.", "The wire is a square one along c, the best of three directions at right angles, whose walls scatter every electron diffusely. Wires in other directions may differ: in our two tests on cubic metals, they gave up to 7% more in NiAl, and about twice as much in ReO₃.", "The mean free path isn't scaled to the converged plasma energy, and its convergence with the mesh for the Fermi surface wasn't checked. With an eighth of the points on the mesh for the Fermi surface, the resistivity comes out 1% higher, and the wire's differs by under 1%. The full mesh's density of states is within 3% of the converged one. The phonons' own mesh wasn't refined. At q = (0.5, 0, 0) and q = (0.5, 0, 0.5) in the reciprocal axes of the cell that is given, where a distortion would double the primitive cell, the phonons are merely interpolated, so an instability there could be missed.", "The remaining notes are on the crystal's structure and ground state.", "Spin–orbit coupling takes the ground state's density of states at the Fermi level from 0.25 to 0.33 per eV per atom."]}, "run_times": {"this_property": ["PBEsol single point (4 atoms, 100 k-points): 3 s on 4 vCPUs (Intel Xeon Platinum 8488C).", "PBEsol relaxation, 2 runs (4 atoms, 5 steps): 8 s (384 k-points) and 14 s (1,960 k-points) on 4 vCPUs (AMD EPYC).", "PBEsol+SOC DFPT electron–phonon coupling with its ground state, Boltzmann resistivity and Eliashberg equations (4 atoms, 486 k-points, 18-point q-mesh, 9,216-point fine k- and q-mesh): 4.7 min on 60 vCPUs (AMD EPYC).", "Together these used 4.7 vCPU-hours."]}}